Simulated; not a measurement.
{"step": "CH3CH(CH3)OH* → CH3CH(CH3)O* + H*", "covered_by": "CH2CHCH2*, 3 in the cell, or 2.9 a nm²", "face": "Ru(0001)", "about": "Part of a network of reactions for the thermal atomic layer deposition of Ru on itself. The slab was cut from the crystal at rev-vdW-DF2's lattice (a = 2.711, c = 4.276 Å), and is 6.4 Å thick, with its lowest 50% of atoms held. In rev-vdW-DF2's tests of this slab with Cl, CO and an adatom, a finer k-mesh than the energies' moved an energy of adsorption by up to 0.01 eV (0.5%), a wider cell (where the site was the same) by 0.01 eV (0.6%), and more held layers by 0.07 eV (3.3%), where the percentages are of those energies' mean size.", "method": "Plane-wave PAW DFT in our DFT code. rev-vdW-DF2 made the structures and vibrations, from starts that learned potentials proposed, and r²SCAN+rVV10, optB88-vdW and RPBE are single points on those structures. optB88-vdW is close kin to rev-vdW-DF2, so their agreement shows little. RPBE has no dispersion, so it binds large fragments too weakly, to the slab and to each other. A star marks what is adsorbed. Energies are electronic, with no zero-point energy unless they say so. PET-MAD ran with D3 dispersion. The slab is Ru64, with its lowest 32 atoms held, in a cell of 1.02 nm² by 25 Å, with a dipole correction. Its k-mesh is 2×2 shifted for structures and 3×3 shifted for energies, which are extrapolated from a Gaussian smearing of 0.2 eV. Each energy had a search for lower electronic states. rev-vdW-DF2's also tested for a magnet, and the other methods have spin only where it found one. In a bond or a structure the slab's atoms are marked (s) and the layer's (l), and z is from the slab's highest atom under the layer alone. Atoms count as bonded within 1.22 times the sum of their covalent radii plus 0.1 Å, and hollows of different stacking aren't told apart. Wavenumbers are with the slab held still, so by the reduced mass the stretch of a bond to one of its atoms is too low, by up to about half where that atom is much the lighter. The layer is held still too, so the stretch of a heavy atom's bond to one of its light atoms can be several times too low. The layer's copies are spectators, and whatever the equation names is added to them. Every structure has that same count, which stay whole on the slab but are arranged anew, and its energy is taken against the layer alone, as its own search arranged it, which needn't be the lowest way. What is added can squeeze the spectators into the rest of a small cell, which can cost more than on a wide face at this coverage. Only a metal atom that is added, bare or in a complex, may bond to spectators, and not if one of its ligands is their like. Any other bond to one counts as another species, and so as another step. Whether such a layer would form, or last at a process's temperature, isn't tested here. Each reactant and product is at its lowest found, in a cell of its own with the whole layer.", "the_layer_alone_in_rev-vdW-DF2": {"copies_by_their_bonds": {"C to 1 Ru (×3)": 2, "C to 1 Ru; C to 2 Ru (×2)": 1}}, "search": "The learned potential PET-MAD began 18 scans and 40 guesses with the bonds half made, tried tops in 64 further arrangements of the spectators, and refined the lowest. DFT tried 3 of its lowest paths, and a lower one may exist. Moves between sites, of the spectators too, are taken to be faster than the step.", "known_errors": ["Against 15 barriers of small molecules on Ru, Rh, Ir and NiAl, derived from measurements (three are those of functionals that match molecular beams, one of them RPBE), the mean absolute error was 0.41 eV (46% of the mean size) in rev-vdW-DF2, 0.50 (55%) in r²SCAN+rVV10, 0.35 (39%) in optB88-vdW and 0.16 (18%) in RPBE. On average rev-vdW-DF2 put the 7 from the gas 0.56 eV (77%) too low, the 5 splittings on the surface 0.29 eV (31%) too low and the 3 recombinations 0.28 eV (22%) too high. In rev-vdW-DF2, 29 differences between them of over 0.2 eV (0.87 on average) were 58% off, and 86% had the right sign. So rev-vdW-DF2 missed our pass mark (0.2 eV and 25%, with differences under 50% off and 85% right in sign). RPBE met it. Trends between faces are barely tested. No measured case had a halogen, a precursor or a large ligand, or was on Mo or a silicide.", "That check is of clean faces. Among spectators only two values were checked, water's binding among O on Ru and CO's barrier to burning among O on Rh (with 0.44 of a layer, against the measured 0.5), and the mean absolute error was 0.18 eV (20% of the mean size) in rev-vdW-DF2, 0.33 (37%) in r²SCAN+rVV10, 0.18 (21%) in optB88-vdW and 0.27 (30%) in RPBE. These are too few for a pass.", "A lower arrangement may exist. A fragment that is no step's reactant has seldom had such a start.", "Of 161 random states and tops on covered faces, a search twice as long from another seed found one lower by over 0.1 eV for 29 (18%), by 1.12 eV at most, and only a higher one for 25. It found one for 1 of the 2 that had none.", "In 14 random cases with no spin in the narrower cells, VASP's r²SCAN+rVV10 gave the saddles' heights over their two ends within 0.008 eV of this program's on average (1.0% of their mean size), and 0.04 eV at worst."], "outcome": "The top is a saddle that was converged on DFT's forces, with a negative curvature along its mode. DFT relaxations from its two sides gave the structures before and after it. Those could stop at 0.05 eV/Å, so either may be a shelf and no true minimum.", "top_above_the_reactants_eV": {"covered": {"rev-vdW-DF2": 0.46, "r²SCAN+rVV10": 0.48, "optB88-vdW": 0.51, "RPBE": 0.67, "range": "0.21 eV, 40% of their mean size (0.05 eV without RPBE)"}, "clean": {"rev-vdW-DF2": 0.7, "r²SCAN+rVV10": 0.75, "optB88-vdW": 0.75, "RPBE": 0.87}}, "top_above_the_free_molecule_eV": {"covered": {"rev-vdW-DF2": -0.22, "r²SCAN+rVV10": -0.36, "optB88-vdW": -0.28, "RPBE": 1.18, "range": "1.54 eV, 302% of their mean size (0.14 eV without RPBE)", "signs": "differ, but only by RPBE's"}, "clean": {"rev-vdW-DF2": -0.22, "r²SCAN+rVV10": -0.36, "optB88-vdW": -0.22, "RPBE": 0.84}}, "rise_of_the_top_from_the_clean_face_eV": {"rev-vdW-DF2": 0.0, "r²SCAN+rVV10": 0.0, "optB88-vdW": -0.06, "RPBE": 0.33, "range": "0.39 eV, of values near zero (0.06 eV without RPBE)", "signs": "differ, but only by RPBE's"}, "rates": {"about": "By transition-state theory, at kT/h over the highest in free energy of the top and the two sides, with no tunnelling, diffusion or count of equivalent paths. Where two fragments meet, a constant is per site, and is to be multiplied by both coverages. The adsorbate's atoms vibrate harmonically on a rigid slab, with imaginary modes and those under 50 cm⁻¹ raised to that, which understates the entropy of what is loosely bound. They leave out the layer's own vibrations and the entropy of its arrangements. The products apart have no energy here, so no rise to them is counted.", "°C": [200, 300, 400], "forward": {"rev-vdW-DF2_zero_point_change_to_the_top_eV": -0.23, "rev-vdW-DF2_prefactor_over_the_top_at_300_°C_per_s": "2.6e+12", "log10_rate_constant_per_s": {"rev-vdW-DF2": [9.9, 10.4, 10.8], "r²SCAN+rVV10": [9.7, 10.3, 10.6], "optB88-vdW": [9.4, 10.0, 10.4], "RPBE": [7.6, 8.5, 9.2], "range": [2.3, 1.9, 1.6], "range_without_RPBE": [0.5, 0.4, 0.4]}}, "from_the_gas": {"about": "Of an ideal gas that is trapped at every collision, and then either leaves or takes this step, on 15 sites a nm². It assumes a free way to where the path begins, which may be a ready hole in the layer, so the real chance may be orders of magnitude lower.", "collisions_per_site_and_s_at_10_Pa": [10000.0, 9500.0, 8700.0], "log10_chance_per_collision_if_the_way_in_is_free": {"rev-vdW-DF2": [-0.3, -0.7, -1.1], "r²SCAN+rVV10": [0.0, -0.1, -0.3], "optB88-vdW": [-0.1, -0.3, -0.7], "RPBE": [-14.8, -12.9, -11.5], "range": [14.8, 12.8, 11.2], "range_without_RPBE": [0.3, 0.6, 0.8]}}}, "in_rev-vdW-DF2": {"apart": {"CH3CH(CH3)OH*": "no bond to the slab", "H*": "H to 3 Ru"}, "along_the_path": {"before": {"eV_against_the_top_on_the_structures_mesh": -0.49, "parting_O11–H12_Å": 0.99, "bonded": "no bond to the slab"}, "top": {"eV_against_the_top_on_the_structures_mesh": 0.0, "parting_O11–H12_Å": 1.42, "bonded": "O to 1 Ru; H to 2 Ru"}, "after": {"eV_against_the_top_on_the_structures_mesh": -1.09, "parting_O11–H12_Å": 2.99, "bonded": "O to 2 Ru; H to 3 Ru"}}, "at_the_top": {"bonds_to_the_slab_Å": {"O11–Ru(s)": [2.2], "H12–Ru(s)": [1.91, 1.98]}, "own_bonds_Å": {"C1–C5": 1.52, "C5–C7": 1.52, "C5–O11": 1.41}, "bader_charge_e": -0.4, "bader_charges_e": {"C1": 0.02, "C5": 0.53, "C7": 0.02, "O11": -0.99}, "work_function_eV": {"the_layer_alone": 3.92, "with_it": 3.86}, "wavenumbers_cm-1": "1043i 61 73 102 138 181 218 224 277 378 425 510 561 818 883 904 908 931 1085 1112 1139 1246 1283 1326 1344 1396 1413 1427 1436 2459 2850 2930 2956 2996 3002 3006", "to_the_nearest_spectators_Å": ["H4–H(l) 2.13", "O11–H(l) 2.21", "H9–H(l) 2.41"], "structure_Å": "C1 0.00 0.00 3.29; H2 -0.23 -0.94 3.81; H3 0.57 0.66 3.97; H4 0.64 -0.24 2.42; C5 -1.26 0.69 2.81; H6 -1.78 -0.02 2.08; C7 -2.26 0.98 3.92; H8 -1.82 1.69 4.64; H9 -3.17 1.43 3.50; H10 -2.54 0.06 4.46; O11 -0.93 1.89 2.14; H12 -1.97 2.28 1.26; Ru(s) -0.52 1.81 -0.02; Ru(s) -3.26 1.81 -0.07; H(l) 2.64 -0.97 2.54; H(l) 0.09 3.82 2.50; H(l) -4.00 3.52 2.63"}}, "notes": ["CH3CH(CH3)OH* is bound differently on the clean face (O to 1 Ru), so the two faces' values are of unlike states.", "In RPBE the reactant lies above the free molecule at this structure, so barriers and rates from that state mean little there."], "doubts": ["The barrier to getting through the layer from the gas has no estimate here, and may be what limits this step."], "run_times": ["a search for a fragment's layers with the learned potential PET-MAD (136 atoms): 3,846 s on 16 vCPUs (AMD EPYC).", "anneals by molecular dynamics, and relaxations with a learned potential, and not DFT (88 atoms): 125 s on one shared H100.", "relaxations with a learned potential, and not DFT (88 atoms): 2 s on one shared H100.", "rev-vdW-DF2 relaxation of a slab in our DFT code, 4 runs (88 atoms): 64 to 194 s each on 16 vCPUs (AMD EPYC).", "rev-vdW-DF2 single point on a slab in our DFT code, with a search for lower electronic states, 3 runs (88 to 100 atoms): 24 to 632 s each on 16 vCPUs (AMD EPYC, Intel Xeon).", "a search for a fragment's poses with the learned potential PET-MAD (76 atoms): 499 s on 16 vCPUs (AMD EPYC).", "a search for a step's saddles with the learned potential PET-MAD, 2 runs (76 to 100 atoms): 383 to 922 s each on 16 vCPUs (AMD EPYC, Intel Xeon).", "a search for a fragment's poses among spectators with the learned potential PET-MAD (100 atoms): 643 s on 16 vCPUs (Intel Xeon).", "rev-vdW-DF2 search for a saddle and its ends in our DFT code, with the learned potential PET-MAD choosing the steps (100 atoms): 1,123 s on 16 vCPUs (Intel Xeon).", "r²SCAN+rVV10 single point on a slab in our DFT code, with a search for lower electronic states, 2 runs (88 to 100 atoms): 158 to 185 s each on 16 vCPUs (AMD EPYC).", "optB88-vdW single point on a slab in our DFT code, with a search for lower electronic states, 2 runs (88 to 100 atoms): 54 to 59 s each on 16 vCPUs (AMD EPYC).", "RPBE single point on a slab in our DFT code, with a search for lower electronic states, 2 runs (88 to 100 atoms): 42 to 87 s each on 16 vCPUs (AMD EPYC, Intel Xeon).", "rev-vdW-DF2 force constants of an adsorbate by finite differences in our DFT code, 2 runs (100 atoms): 632 to 1,425 s each on 16 vCPUs (AMD EPYC, Intel Xeon)."]}